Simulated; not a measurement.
{"formula": "In2Te3", "space_group": "R-3m", "property": "orbital make-up of the electronic states", "method": {"name": "r²SCAN+rVV10, with Löwdin's projections of the states", "program": "our DFT code", "known_error": "In our tests on 61 crystals, our DFT code and VASP agreed within 0.05 eV on a centre and 1 point on a share nine times in ten, but another choice of orbitals often changes a share by 10 to 60% of itself, and typically moves a centre by 0.1 eV, or by 0.3 for an early metal's d and 0.7 for a metal's p."}, "notes": ["Our DFT code projects the states on free atoms' orbitals, made orthogonal by Löwdin's method, and our own script averages over energy, so counts and shares are approximate.", "A shell's centre is the mean energy of the middle 80% of its filled states, over all its element's atoms, and its marks are the means around their 10% and 90% points. Its count includes its share of the bonds, so a formally empty shell has one too.", "Energies are from the Fermi level, and states are counted down to −17 eV. A shell may have gaps between its marks, so its centre is a mean and needn't be a level. Weight in a distant band can pull a mark far out, and the centre too.", "Densities of states are of both spins, and are converged to about 5%, except beside narrow peaks and in dips. Those at the Fermi level are averaged over about 0.1 eV, so beside a steep edge they take in its tail.", "The rest of the states lies in shells that aren't named, such as most elements' outer s, or in no orbital, as between the atoms.", "These states are calculated without spin–orbit coupling, which would split In 5p and Te 5p.", "The remaining notes are on the crystal's structure and ground state.", "A real form can lie above another if it is made at high pressure or temperature. DFT can also misrank two forms, as r²SCAN puts rutile above anatase, and hcp Co above bcc."], "caution": "The crystal's structure or ground state is in some doubt; see the notes after the results.", "structure": {"cell": {"a": 4.265, "c": 29.46}, "sites": [["In", "6c", 0, 0, 0.3998], ["Te", "3a", 0, 0, 0], ["Te", "6c", 0, 0, 0.2163]], "relaxed_in": "r²SCAN+rVV10", "starting_structure": "a calculated one from the Materials Project"}, "values": {"filled_shells": {"In 5s": {"electrons_per_atom": 1.2, "centre_eV": -5.62, "lower_mark_eV": -10.2, "upper_mark_eV": -2.7}, "In 5p": {"electrons_per_atom": 1.8, "centre_eV": null, "lower_mark_eV": null, "upper_mark_eV": -1.2}, "Te 5s": {"electrons_per_atom": 1.7, "centre_eV": -10.79, "lower_mark_eV": -11.9, "upper_mark_eV": -6.8}, "Te 5p": {"electrons_per_atom": 4.3, "centre_eV": -2.3, "lower_mark_eV": -5.2, "upper_mark_eV": -0.6}}, "states_at_the_fermi_level_per_eV_per_atom": 0.22, "mean_states_per_eV_per_atom_in_ranges_from_the_fermi_level": {"−1.5 to 0 eV": 0.71, "−0.3 to 0 eV": 0.26, "0 to 0.3 eV": 0.18, "0 to 1.5 eV": 0.23}, "shares_at_the_fermi_level_percent": {"Te 5p": 79, "In 5s": 9, "In 5p": 8, "Te 5s": 2, "the rest": 2}, "states_at_the_fermi_level_per_eV_per_atom_of_its_element": {"In 5s": 0.049, "In 5p": 0.045, "Te 5s": 0.008, "Te 5p": 0.29}}, "ground_state": {"method": "r²SCAN+rVV10", "program": "our DFT code", "energy_above_hull_meV_per_atom": 43, "magnetic_order": "none"}, "notes_on_the_results": {"notes": ["Part of In 5p lies far down, among the s bands, which pull its lower mark down to −11.3 eV, and can pull its centre too, which comes out at −4.63 eV, so neither is given as a value.", "Within 1.5 eV of the Fermi level the density of states, per eV and atom and averaged over about 0.1 eV, is highest (0.90) at −0.75 eV. Within 1.5 eV of the Fermi level it is lowest (0.16) at +0.20 eV.", "The remaining notes are on the crystal's structure and ground state.", "Another structure of this formula, one from OQMD in space group Cc, lies 43 meV per atom below the crystal."]}, "run_times": {"this_property": ["Our DFT code, r²SCAN+rVV10 single point with density of states (5 atoms, 10×10×10 k-mesh, 18×18×18 k-mesh for the density of states): 12 s on 16 vCPUs (AMD EPYC)."]}}